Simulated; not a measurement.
{"formula": "Cu15Zn4Ge", "space_group": "P4/mmm", "property": "orbital make-up of the electronic states", "method": {"name": "r²SCAN, with Löwdin's projections of the states", "program": "our DFT code", "known_error": "In our tests on 61 crystals, our DFT code and VASP agreed within 0.05 eV on a centre and 1 point on a share nine times in ten, but another choice of orbitals often changes a share by 10 to 60% of itself, and typically moves a centre by 0.1 eV, or by 0.3 for an early metal's d and 0.7 for a metal's p."}, "notes": ["Our DFT code projects the states on free atoms' orbitals, made orthogonal by Löwdin's method, and our own script averages over energy, so counts and shares are approximate.", "A shell's centre is the mean energy of the middle 80% of its filled states, over all its element's atoms, and its marks are the means around their 10% and 90% points. Its count includes its share of the bonds, so a formally empty shell has one too.", "In our tests against measurement (in arXiv:1505.05245 and arXiv:2007.11150), r²SCAN put the d states of Zn and Cd 1.6 to 3.2 eV too high.", "Energies are from the Fermi level, and states are counted down to −12 eV, or −17 for Zn 3d, Ge 4s and Ge 4p. A shell may have gaps between its marks, so its centre is a mean and needn't be a level. Weight in a distant band can pull a mark far out, and the centre too.", "Densities of states are of both spins, and are converged to about 5%, except beside narrow peaks and in dips. Those at the Fermi level are averaged over about 0.1 eV, so beside a steep edge they take in its tail."], "caution": "Some of these results are doubtful; see the notes after them.", "values": {"filled_shells": {"Cu 3d": {"electrons_per_atom": 9.8, "centre_eV": -3.27, "lower_mark_eV": -4.6, "upper_mark_eV": -2.2}, "Zn 3d": {"electrons_per_atom": 10.0, "centre_eV": -7.74, "lower_mark_eV": -7.9, "upper_mark_eV": -7.0}, "Ge 4s": {"electrons_per_atom": 1.6, "centre_eV": -9.1, "lower_mark_eV": -11.7, "upper_mark_eV": -1.9}, "Ge 4p": {"electrons_per_atom": 3.5, "centre_eV": -4.28, "lower_mark_eV": -7.4, "upper_mark_eV": -0.5}}, "states_at_the_fermi_level_per_eV_per_atom": 0.29, "mean_states_per_eV_per_atom_in_ranges_from_the_fermi_level": {"−1.5 to 0 eV": 0.3, "−0.3 to 0 eV": 0.3, "0 to 0.3 eV": 0.29, "0 to 1.5 eV": 0.25}, "shares_at_the_fermi_level_percent": {"Cu 3d": 26, "Ge 4p": 9, "Ge 4s": 1, "the rest": 63}, "states_at_the_fermi_level_per_eV_per_atom_of_its_element": {"Cu 3d": 0.1, "Zn 3d": 0.007, "Ge 4s": 0.079, "Ge 4p": 0.54}}, "structure": {"cell": {"a": 3.645, "c": 18.055}, "sites": [["Cu", "1a", 0, 0, 0], ["Cu", "2e", 0, 0.5, 0.5], ["Cu", "2g", 0, 0, 0.2012], ["Cu", "2g", 0, 0, 0.4006], ["Cu", "4i", 0, 0.5, 0.1012], ["Cu", "4i", 0, 0.5, 0.3012], ["Zn", "2h", 0.5, 0.5, 0.202], ["Zn", "2h", 0.5, 0.5, 0.4007], ["Ge", "1c", 0.5, 0.5, 0]], "relaxed_in": "r²SCAN", "starting_structure": "a calculated one from the Alexandria database"}, "ground_state": {"method": "r²SCAN", "program": "our DFT code", "energy_above_hull_meV_per_atom": 7, "magnetic_order": "none"}, "notes_on_the_results": {"notes": ["Within 1.5 eV of the Fermi level the density of states, per eV and atom and averaged over about 0.1 eV, is highest (0.38) at −0.80 eV. Within 1.5 eV of the Fermi level it is lowest (0.21) at +0.60 eV.", "The rest of the states lies in shells that aren't named, such as most elements' outer s, or in no orbital, as between the atoms. At the Fermi level it is so large that the named shells are a poor description. Most metals' empty p shells aren't projected on, so their neighbours' counts and shares take in part of that weight."]}, "run_times": {"this_property": ["Our DFT code, r²SCAN single point with density of states (20 atoms, 300 k-points, 1,296-point k-mesh for the density of states): 71 s on 16 vCPUs (Intel Xeon)."]}}